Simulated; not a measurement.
{"formula": "GdNi", "space_group": "Cmcm", "property": "relaxed structure and ground state", "method": {"name": "r²SCAN+D3", "program": "dft", "in_general": "The crystal is relaxed with density functional theory in a plane-wave PAW code, using r²SCAN+D3, with spin. That is r²SCAN, a meta-GGA functional, with the D3(BJ) correction for dispersion forces. DFT starts from a learned potential's guess (PET-MAD or PET-OMat) where that lies near the starting structure, and from the starting structure too where the guess goes far. A few collinear magnetic orders are tried wherever a moment survives, and the relaxation keeps the starting symmetry unless such an order lowers it. All this is at 0 K, for perfectly ordered crystals, without zero-point energy, spin–orbit coupling or a Hubbard U. D3 adds an attraction between pairs of atoms, whose strength goes by their elements and their numbers of neighbours. It is used with Becke–Johnson damping and without its three-body term. D4 has one, but its pair terms differ too, since they depend on charges and have other fitted numbers. In the binding between layers, chains or molecules, that difference outweighed the triples in about half of 38 crystals that we compared. For some elements the pairs' strength can change abruptly with the number of neighbours, which put steps of up to 75 meV per atom in the energies of their measured crystals as we scaled the cells. Such steps turned up with Cr, Mn, Fe, Co, Ni, Ge, Mo, Tc, Ru, Pd, In, Sn, W, Re, Tl and Pb, though seldom with some of them.", "caveats": ["In our tests, without D3, r²SCAN made most magnetic metals' net moments too large, a few by over half. A weak moment can be several times too large, and even a large one may not be real."]}, "notes": ["In our tests, without D3, r²SCAN made most magnetic metals' net moments too large, a few by over half. A weak moment can be several times too large, and even a large one may not be real.", "The dispersion term of r²SCAN+D3 can change abruptly with an atom's number of neighbours. As we scaled measured crystals' cells, this put steps of up to 15 meV per atom in the energies of some with Ni. We didn't check this crystal or its elements' references for such a step. One could make its cell and energy wrong."], "values": {"volume_Å3_per_atom": 19.89, "density_g_per_cm3": 9.02, "formation_energy_eV_per_atom": -0.316, "band_gap_eV": 0.0, "magnetic_order": "ferromagnetic", "net_spin_moment_μB_per_formula_unit": 7.44, "largest_atomic_spin_moment_μB": 7.15}, "structure": {"cell": {"a": 3.736, "b": 10.256, "c": 4.152}, "sites": [["Gd", "4c", 0, 0.1398, 0.25], ["Ni", "4c", 0, 0.4297, 0.25]], "relaxed_in": "r²SCAN+D3", "starting_structure": "a measured one from the Crystallography Open Database", "before_relaxation": {"space_group": "Cmcm", "cell": {"a": 3.778, "b": 10.365, "c": 4.221}, "sites": [["Gd", "4c", 0, 0.14, 0.25], ["Ni", "4c", 0, 0.428, 0.25]]}}, "measured": ["Measured at an unlisted temperature: a = 3.778 Å, b = 10.365 Å and c = 4.221 Å (Blanco et al., Journal of Physics: Condensed Matter 4, 8233, 1992; COD 1539780). The relaxed volume is 3.8% smaller. In the measured cell, the relaxed fractional coordinates put every atom within 0.02 Å of its measured place."], "notes_on_the_results": {"notes": ["Relaxed GdNi: space group Cmcm, 4 atoms in the primitive cell, 19.89 Å³ per atom, 9.02 g/cm³", "Neighbours: Gd has 7 Ni (2 at 2.85, 4 at 2.88 and 1 at 2.97 Å) and 8 Gd (2 at 3.54, 4 at 3.59 and 2 at 3.74 Å). Ni has 2 Ni at 2.53 Å (110° apart) and 7 Gd (2 at 2.85, 4 at 2.88 and 1 at 2.97 Å).", "Formation energy: −0.316 eV per atom, from ferromagnetic hcp Gd (space group P6_3/mmc) and ferromagnetic fcc Ni (space group Fm-3m).", "Magnetism: ferromagnetic, with a net moment of 7.44 μB per formula unit (μ₀M = 2.181 T). The moments within atomic spheres, whose radii are about 0.4 of each atom's shortest bond and so grow with it, are Gd 7.15, Ni −0.16 μB.", "This is the lowest state found from ten collinear starts. On the structure relaxed from parallel spins, rougher runs with fewer k-points give the states these energies in meV per Gd, by the share of Gd–Gd pairs that are opposed: parallel, 0; all at 3.54 Å, half at 3.59 Å and all at 3.74 Å, +9.6; half at 3.54 Å, half at 3.59 Å and all at 3.74 Å, +17.0; 1/4 at 3.54 Å, 1/4 at 3.59 Å and none at 3.74 Å, +18.8. With each relaxed and with the full k-points, the best other state lies 6.4 meV per Gd higher. The list leaves out further states, from +24 up.", "Band gap (r²SCAN+D3): none, so it is a metal. The density of states at the Fermi level, averaged over about 0.1 eV, is 0.68 per eV per atom. Its spin polarisation is 10%, in favour of the majority spin."]}, "run_times": {"this_calculation": ["r²SCAN+D3 single point, 9 runs (spin-polarised): from 6 s (4 atoms, 120 k-points) to 12 s (4 atoms, 640 k-points, light settings) on 4 vCPUs (AMD EPYC), summing to 93 s.", "r²SCAN+D3 single point, 7 runs (spin-polarised): from 6 s (8 atoms, 270 k-points, light settings) to 77 s (8 atoms, 1,440 k-points) on 16 vCPUs, summing to 2.4 min.", "r²SCAN+D3 relaxation, 4 runs (spin-polarised): from 12 s (4 atoms, 480 k-points, 6 steps) to 29 s (4 atoms, 2,646 k-points, 6 steps) on 16 vCPUs (AMD EPYC), summing to 86 s.", "r²SCAN+D3 single point with band energies (4 atoms, 2,880 k-points, bands at 428 k-points, spin-polarised): 19 s on 16 vCPUs (AMD EPYC).", "s-dftd3, D3 dispersion energies at several volumes (4 atoms): 1 s on 4 vCPUs (Intel Xeon).", "Together these used 72 vCPU-minutes."]}}